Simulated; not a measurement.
{"formula": "Y3RuBi", "space_group": "P2_1/m", "property": "relaxed structure and formation energy", "method": {"name": "r²SCAN+rVV10", "program": "our DFT code", "known_error": "On compounds with a large volume per atom in our tests, it missed measured formation enthalpies by 0.06 eV per atom and volumes by 1.7% on average. Its competing phases and elements may have used any of our builds. Put on one zero, their energies agreed within 0.13 meV per atom in nine of ten, but about one magnetic run in fifty ended in another state."}, "notes": ["A learned potential took the relaxation's first steps, and DFT finished it. No distortion of lower symmetry was looked for, except any that an order of spins or orbitals brings, so the crystal may be unstable against one.", "The values with spin–orbit coupling rest on a further run, with no atom moved and the spins started along c. All the others leave it out. In our tests on six compounds, our DFT code and VASP differed by 0.01 eV per atom on average in the coupling's effect on the formation energy.", "The hull is built from a list of measured and predicted phases of these elements, in the same method. Most of those were relaxed by a learned potential and then loosely by DFT, which in a few left the potential's cell as it was.", "In our tests the cohesive energies of 22 transition metals missed by 0.4 eV per atom on average, and a compound carries its elements' errors in proportion.", "Without spin–orbit coupling, which lowers free atoms of Tl, Pb, Bi and Po, the cohesive energy is too high.", "The states at the Fermi level are averaged over about 0.1 eV.", "A label such as Y1 counts that element's sites, in the structure's order.", "The formation energy is relative to hcp Y (ferromagnetic in r²SCAN+rVV10, unlike the real metal; the moments lower that metal by about 40 meV per Y atom), hcp Ru and rhombohedral Bi.", "Our list of phases has no other structure of this formula, so none was compared."], "caution": "Some of these results are doubtful; see the notes after them.", "structure": {"cell": {"a": 8.122, "b": 4.3, "c": 8.433, "beta": 113.03}, "sites": [["Y", "2e", 0.0367, 0.25, 0.2382], ["Y", "2e", 0.3328, 0.25, 0.9229], ["Y", "2e", 0.6793, 0.25, 0.4081], ["Ru", "2e", 0.0767, 0.25, 0.6021], ["Bi", "2e", 0.671, 0.25, 0.7952]], "relaxed_in": "r²SCAN+rVV10", "before_relaxation": {"source": "a calculated one from the Alexandria database", "space_group": "P2_1/m", "cell": {"a": 8.171, "b": 4.343, "c": 8.486, "beta": 112.57}, "sites": [["Y", "2e", 0.0383, 0.25, 0.2401], ["Y", "2e", 0.3306, 0.25, 0.9236], ["Y", "2e", 0.6811, 0.25, 0.4084], ["Ru", "2e", 0.0776, 0.25, 0.6027], ["Bi", "2e", 0.6671, 0.25, 0.7926]]}}, "values": {"formation_energy_eV_per_atom": -0.57, "energy_above_hull_meV_per_atom": 88, "cohesive_energy_eV_per_atom": 5.02, "band_gap_eV": 0.0, "states_at_fermi_level_per_eV_per_atom": 0.56, "unenhanced_sommerfeld_coefficient_mJ_per_K2_per_mol_of_atoms": 1.33, "density_g_per_cm3": 7.07, "volume_Å3_per_atom": 27.1, "magnetic_order": "ferromagnetic", "kind_of_order_is_decided_in_this_method": false, "net_moment_μB_per_formula_unit": 0.19, "formation_energy_with_spin_orbit_eV_per_atom": -0.557, "band_gap_with_spin_orbit_eV": 0.0, "states_at_fermi_level_with_spin_orbit_per_eV_per_atom": 0.57, "dimensions_of_bonding": 3, "is_polar": false, "nearest_neighbours_Å": {"Y–Ru": 2.69, "Y–Bi": 3.21}, "neighbours": {"Y1": "3 Ru (2 at 2.87 and 1 at 2.96 Å), 3 Bi (2 at 3.30 and 1 at 3.75 Å) and 5 Y (2 at 3.51, 2 at 3.67 and 1 at 3.71 Å)", "Y2": "1 Ru at 2.69 Å, 3 Bi (2 at 3.21 and 1 at 3.32 Å) and 6 Y (2 at 3.31, 2 at 3.49 and 2 at 3.51 Å)", "Y3": "3 Ru (2 at 2.95 and 1 at 2.99 Å), 3 Bi (1 at 3.29 and 2 at 3.44 Å) and 5 Y (2 at 3.49, 2 at 3.67 and 1 at 3.71 Å)", "Ru": "7 Y at 2.69 to 2.99 Å and 2 Ru at 2.73 Å", "Bi": "9 Y at 3.21 to 3.75 Å"}, "lowest_mixture_of_other_formulas": [{"formula": "Y5RuBi2", "space_group": "Pnma", "share_of_atoms": 0.8, "formation_energy_eV_per_atom": -0.745, "structure_is_by_analogy": true}, {"formula": "Y3Ru2", "space_group": "I4/mmm", "share_of_atoms": 0.125, "formation_energy_eV_per_atom": -0.315, "structure_is_by_analogy": true}, {"formula": "YRu2", "space_group": "P6_3/mmc", "share_of_atoms": 0.075, "formation_energy_eV_per_atom": -0.301, "structure_is_from": "the Materials Project"}], "energy_above_that_mixture_meV_per_atom": 88}, "notes_on_the_results": {"notes": ["The magnetic order is undecided, since a rougher run with opposed spins, which are slight within the atomic spheres, ended near or below parallel spins and wasn't followed up. DFT often gives a metal weak moments that the real one lacks, so this one's may not be real."]}, "run_times": {"relaxation_and_ground_state": ["The learned potential PET-MAD, first guess at the structure, which DFT may not use (10 atoms): 13 s on 4 vCPUs (AMD EPYC).", "Our DFT code, r²SCAN+rVV10 single point, 2 runs (10 atoms): 17 s (120 k-points, light settings) and 27 s (32 k-points, spin-polarised) on 4 vCPUs (Intel Xeon).", "Our DFT code, r²SCAN+rVV10 single point, 11 runs (spin-polarised): from 6 s (10 atoms, 140 k-points, light settings) to 72 s (20 atoms, 60 k-points, light settings) on 16 vCPUs, summing to 6.2 min.", "Our DFT code, r²SCAN+rVV10 relaxation (10 atoms, 144 k-points, spin-polarised, 8 steps): 32 s on 16 vCPUs (AMD EPYC).", "Our DFT code, r²SCAN+rVV10 single point with band energies (10 atoms, 336 k-points, bands at 226 k-points, spin-polarised): 38 s on 16 vCPUs (AMD EPYC).", "Our DFT code, r²SCAN+rVV10 single point with density of states (10 atoms, 80 k-points, 640-point k-mesh for the density of states, spin-polarised): 28 s on 16 vCPUs (Intel Xeon).", "Our DFT code, r²SCAN+rVV10+SOC single point with density of states (10 atoms, 80 k-points, 640-point k-mesh for the density of states): 63 s on 16 vCPUs (AMD EPYC).", "Together these used 2.4 vCPU-hours."]}}